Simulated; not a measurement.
{"material": "amorphous Hf₈₆La₁₄ oxide", "family": "amorphous high-κ oxides", "design": {"base": "Hf", "second": "La", "second_percent": 14, "third": null, "third_percent": 0, "fourth": null, "fourth_percent": 0, "nitrogen": 0}, "nominal_atomic_percent": {"Hf": 29.35, "La": 4.78, "O": 65.87}, "method": "One cell of this glass, which learned potentials quenched from the melt and DFT then relaxed. One cell's values scatter about the glass's. Springs kept the hot anions from pairing. So fast a quench leaves more disorder than a real glass has, and the composition may really crystallise or unmix. VASP then calculated the cells in r²SCAN+rVV10 at one k-point, without spin. A cell counts as relaxed if no force is over 0.15 eV/Å. A learned potential proposes how the ions follow a strain or a field, and directions in which it slides are pinned. That can leave one cell's modulus a fifth too high. The moduli are Voigt's averages, an upper bound. Neighbours are counted within 1.32 times the cation's usual distance to its three nearest anions, and their means are over the cations. The mean bond length averages each kind of bond's median. The formation energy is from the elements' crystals and molecules, whose runs had their own cutoff and k-meshes, with no correction. The electrons' responses are plain r²SCAN's. The spectrum is of independent electrons on a finer mesh, with the empty bands raised by HSE06's shift. Tauc's line is fitted where α is 30,000 to 200,000 per cm, and no gap is given where it ends well below the cells' lowest transitions. The index is at 633 nm, from ε∞ in a finite field, with that spectrum's dispersion.", "check_against_measurements": {"summary": "Against measurements on dense films and bulk glasses of oxides and oxynitrides, this method's mean error, and its root-mean-square error in a change, were: density 1% low and 5% (45 cases); Young's modulus 18% low and 21% (29 cases); index 1% high and 3% (34 cases); dielectric constant κ 3% low and 37% (76 cases); Tauc gap 13% low and 23% (31 cases, and 1 with no value). Over amorphous materials of all sorts, they were 1% high and 2% for 50 bond lengths, and 1% high and 13% for 53 coordination numbers. No formation energy or thermal conductivity was compared.", "properties": {"density": {"bar": "met", "least_change_taken_as_resolved": "12%"}, "Young's modulus": {"bar": "missed, with an error in a change of 21% (23% among films), against a bar of 11% and 64% for predicting no change", "least_change_taken_as_resolved": "26%"}, "refractive index": {"bar": "missed, with an error in a change of 4.1% among films, against a bar of 3.5% and 19% for predicting no change", "least_change_taken_as_resolved": "7%"}, "dielectric constant κ": {"bar": "missed, with an error in a change of 37% (45% among films), against a bar of 15% and 90% for predicting no change", "least_change_taken_as_resolved": "57%"}, "Tauc gap": {"bar": "missed, with an error in a change of 23%, against a bar of 9% and 39% for predicting no change", "least_change_taken_as_resolved": "26%"}, "mean bond length": {"bar": "missed, with an error in a change of 2.7% among films, against a bar of 2% and 22% for predicting no change", "least_change_taken_as_resolved": "4%"}, "mean coordination number": {"bar": "missed, with an error in a change of 13% (15% among films), against a bar of 10% and 69% for predicting no change", "least_change_taken_as_resolved": "17%"}}}, "atoms_in_the_cell": {"Hf": 30, "La": 4, "O": 66}, "density_g_per_cm3": 8.902, "youngs_modulus_gpa": 121.809, "mean_coordination": 6.382, "mean_bond_length_angstrom": 2.15, "formation_energy_ev_per_atom": -3.731, "static_dielectric_constant": 19.201, "refractive_index": 2.069, "tauc_gap_ev": 5.605, "bulk_modulus_gpa": 108.816, "shear_modulus_gpa": 46.371, "electronic_dielectric_constant": 4.159, "hse06_gap_between_levels_at_gamma_ev": 5.584, "failures": [], "structure_from_the_learned_potential": {"cubic_cell_side_angstrom": 10.944, "positions_angstrom": {"Hf": [[3.34, 3.309, 4.428], [1.687, 9.087, 9.298], [9.706, 5.988, 1.691], [5.932, 4.626, 2.101], [5.065, 10.829, 3.378], [2.682, 9.155, 5.181], [0.63, 0.676, 5.831], [7.245, 9.076, 9.37], [2.965, 2.948, 1.149], [1.56, 1.258, 9.646], [10.908, 6.407, 9.492], [0.319, 6.488, 5.274], [6.008, 1.988, 5.901], [0.889, 3.748, 7.314], [9.127, 1.054, 7.779], [9.969, 8.873, 7.382], [3.293, 6.766, 7.637], [10.158, 3.267, 10.835], [0.251, 3.436, 3.847], [4.491, 10.679, 10.709], [7.131, 5.221, 10.033], [1.919, 6.047, 2.004], [7.263, 9.061, 1.928], [7.025, 2.068, 0.473], [4.517, 7.336, 0.069], [6.113, 5.224, 6.305], [4.157, 10.556, 7.416], [9.83, 10.743, 10.898], [8.149, 4.827, 4.229], [10.192, 8.824, 3.444]], "La": [[8.534, 1.045, 3.429], [4.227, 3.462, 8.708], [1.58, 0.128, 2.372], [6.822, 8.507, 5.429]], "O": [[10.541, 8.415, 9.44], [4.611, 3.782, 5.984], [2.93, 8.784, 7.58], [7.202, 3.558, 5.57], [8.278, 9.511, 0.196], [9.226, 3.153, 3.989], [9.219, 5.545, 10.623], [0.089, 4.277, 9.177], [7.753, 6.223, 5.708], [4.382, 1.614, 4.387], [4.979, 6.848, 6.5], [6.126, 0.757, 10.281], [7.988, 5.041, 2.165], [4.357, 6.286, 9.315], [8.319, 9.559, 3.736], [2.523, 4.93, 7.452], [0.464, 6.563, 0.622], [6.36, 4.642, 8.238], [8.897, 10.422, 9.003], [7.364, 1.523, 7.308], [0.602, 10.246, 7.868], [2.51, 0.019, 6.125], [7.265, 7.133, 9.49], [10.023, 8.118, 5.386], [2.462, 4.689, 0.57], [4.69, 9.687, 5.642], [3.456, 1.937, 10.406], [1.077, 2.215, 0.411], [10.335, 10.257, 1.984], [10.662, 4.064, 1.741], [9.953, 5.71, 3.768], [5.772, 8.977, 0.294], [3.234, 8.923, 10.731], [10.574, 2.141, 6.918], [10.911, 4.565, 5.726], [10.368, 1.527, 9.555], [0.731, 7.416, 3.186], [6.098, 6.142, 0.702], [3.249, 9.801, 3.409], [8.189, 3.301, 10.229], [0.017, 1.328, 3.995], [6.616, 0.476, 4.73], [6.741, 2.748, 2.334], [1.844, 7.053, 9.213], [5.794, 8.87, 3.259], [8.921, 7.766, 2.122], [0.93, 10.475, 10.734], [6.092, 5.298, 3.968], [4.742, 1.501, 7.423], [3.615, 6.901, 1.767], [3.019, 10.819, 9.158], [4.127, 3.85, 2.59], [1.816, 4.928, 3.748], [2.093, 2.378, 8.14], [5.753, 3.701, 0.017], [0.835, 9.889, 4.498], [5.456, 9.678, 8.672], [2.017, 2.432, 2.874], [2.158, 7.23, 5.667], [9.655, 10.745, 6.258], [7.984, 8.713, 7.449], [6.729, 0.084, 2.012], [1.679, 2.709, 5.45], [4.022, 0.521, 1.583], [10.724, 6.815, 7.407], [9.055, 1.484, 0.861]]}}, "structure_relaxed_by_dft": {"cubic_cell_side_angstrom": 10.913, "positions_angstrom": {"Hf": [[3.319, 3.33, 4.451], [1.676, 9.054, 9.246], [9.703, 5.994, 1.691], [5.894, 4.632, 2.108], [5.058, 10.836, 3.367], [2.679, 9.122, 5.147], [0.631, 0.661, 5.83], [7.21, 9.076, 9.356], [3.025, 2.873, 1.154], [1.545, 1.252, 9.607], [10.874, 6.374, 9.454], [0.316, 6.429, 5.245], [5.977, 2.007, 5.892], [0.863, 3.744, 7.288], [9.096, 1.045, 7.77], [9.925, 8.84, 7.344], [3.275, 6.755, 7.581], [10.136, 3.257, 10.832], [0.265, 3.403, 3.822], [4.47, 10.679, 10.631], [7.124, 5.213, 10.051], [1.92, 5.949, 1.96], [7.226, 9.029, 1.908], [7.0, 2.042, 0.549], [4.483, 7.323, 0.045], [6.139, 5.216, 6.321], [4.129, 10.548, 7.376], [9.795, 10.72, 10.889], [8.116, 4.794, 4.194], [10.157, 8.772, 3.434]], "La": [[8.526, 1.011, 3.476], [4.191, 3.51, 8.715], [1.566, 0.127, 2.366], [6.791, 8.484, 5.405]], "O": [[10.514, 8.38, 9.374], [4.624, 3.792, 5.986], [2.901, 8.763, 7.519], [7.211, 3.548, 5.569], [8.252, 9.491, 0.199], [9.213, 3.145, 3.909], [9.215, 5.529, 10.598], [0.089, 4.246, 9.162], [7.751, 6.209, 5.683], [4.372, 1.641, 4.386], [4.986, 6.832, 6.494], [6.175, 0.71, 10.276], [7.966, 5.032, 2.12], [4.341, 6.25, 9.265], [8.281, 9.497, 3.724], [2.505, 4.919, 7.383], [0.5, 6.525, 0.576], [6.371, 4.619, 8.253], [8.884, 10.378, 8.977], [7.34, 1.525, 7.288], [0.587, 10.238, 7.807], [2.508, 0.028, 6.087], [7.266, 7.126, 9.501], [10.011, 8.094, 5.373], [2.522, 4.614, 0.517], [4.673, 9.651, 5.619], [3.474, 1.877, 10.338], [1.104, 2.191, 0.434], [10.289, 10.229, 1.988], [10.717, 4.096, 1.751], [9.877, 5.731, 3.767], [5.749, 8.957, 0.286], [3.226, 8.924, 10.67], [10.548, 2.121, 6.921], [10.837, 4.515, 5.685], [10.323, 1.527, 9.555], [0.678, 7.339, 3.089], [6.047, 6.139, 0.703], [3.245, 9.811, 3.384], [8.155, 3.298, 10.276], [0.024, 1.309, 3.986], [6.587, 0.463, 4.745], [6.705, 2.759, 2.407], [1.849, 7.026, 9.168], [5.751, 8.867, 3.228], [8.879, 7.751, 2.078], [0.914, 10.435, 10.684], [6.067, 5.293, 3.979], [4.731, 1.514, 7.42], [3.573, 6.889, 1.741], [2.981, 10.785, 9.084], [4.082, 3.892, 2.613], [1.789, 4.929, 3.785], [2.077, 2.387, 8.115], [5.704, 3.662, 0.077], [0.832, 9.832, 4.475], [5.401, 9.674, 8.673], [2.034, 2.427, 2.881], [2.156, 7.203, 5.618], [9.6, 10.719, 6.23], [7.942, 8.689, 7.434], [6.73, 0.112, 2.009], [1.669, 2.689, 5.453], [4.034, 0.608, 1.57], [10.708, 6.741, 7.365], [9.04, 1.496, 0.909]]}}, "run_times": ["melt and quench on the learned potential PET-MAD-S 1.6 (with VASP's single points, to correct its pressure), 5 runs (97 to 102 atoms): 3,233 to 7,321 s each on 4 vCPUs (AMD EPYC, Intel Xeon).", "r²SCAN+rVV10 relaxation in VASP, 6 runs (97 to 102 atoms): 365 to 2,176 s each on 16 vCPUs (AMD EPYC, Intel Xeon).", "r²SCAN response to a field in VASP, 4 runs (97 to 102 atoms): 1,762 to 3,338 s each on 16 vCPUs (AMD EPYC, Intel Xeon).", "r²SCAN+rVV10 force constants in VASP, 4 runs (97 to 102 atoms): 677 to 1,213 s each on 16 vCPUs (AMD EPYC, Intel Xeon).", "r²SCAN+rVV10 elastic constants in VASP, 6 runs (97 to 102 atoms): 1,070 to 2,039 s each on 16 vCPUs (AMD EPYC).", "HSE06 levels in VASP, 4 runs (97 to 102 atoms): 234 to 389 s each on 16 vCPUs (AMD EPYC, Intel Xeon).", "r²SCAN optical spectrum in VASP, 4 runs (97 to 102 atoms): 599 to 1,291 s each on 16 vCPUs (AMD EPYC, Intel Xeon).", "melt and quench on the learned potential PET-MAD-S 1.6 (100 atoms): 3,372 s on 4 vCPUs (Intel Xeon)."]}